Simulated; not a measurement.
{"formula": "SrCu3Zr4O12", "space_group": "Im-3", "property": "electronic permittivity and Born charges", "method": {"name": "HSE06 perturbation theory, with the ions held, on the structure from r²SCAN, in its magnetic order", "program": "dft", "known_error": "In our tests of HSE06 on 15 magnetic insulators, beside four in which it gave no value or didn't finish, the electronic permittivity was typically 6% from the measured one, and no crystal's mean error was much over 10%, except in two compounds of Eu, whose values were 20 and 51% too high."}, "notes": ["The indices and the reflectance, at normal incidence, hold well below the gap and above the vibrations, and the polarisability is by Clausius and Mossotti's relation.", "Tensors have x along a and y in the plane of a and b, and a Born tensor is that of the atom at its site's listed position, with a row for each direction of the field.", "The structure's stability wasn't tested in HSE06.", "The remaining notes are on the crystal's structure and ground state.", "r²SCAN can choose the wrong magnetic order, or give one to a crystal that really has none."], "caution": "The crystal's structure or ground state is in some doubt; see the notes after the results.", "values": {"electronic_permittivity": 4.6, "refractive_index": 2.15, "principal_refractive_indices": [2.145, 2.145, 2.145], "birefringence": 0.0, "reflectance_below_the_gap": 0.133, "electronic_polarisability_Å3_per_formula_unit": 30.9, "electronic_permittivity_tensor": [[4.6, 0, 0], [0, 4.6, 0], [0, 0, 4.6]], "born_charges_e": [{"site": "Sr", "mean": 2.48}, {"site": "Cu", "mean": 2.07, "tensor": [[2.72, 0, 0], [0, 1.14, 0], [0, 0, 2.33]]}, {"site": "Zr", "mean": 5.74, "tensor": [[5.74, 0.14, -0.12], [-0.12, 5.74, 0.14], [0.14, -0.12, 5.74]]}, {"site": "O", "mean": -2.64, "tensor": [[-3.93, 0, 0], [0, -1.95, 0.31], [0, 0.45, -2.03]]}]}, "structure": {"cell": {"a": 7.802}, "sites": [["Sr", "2a", 0, 0, 0], ["Cu", "6b", 0, 0.5, 0.5], ["Zr", "8c", 0.25, 0.25, 0.25], ["O", "24g", 0, 0.1686, 0.3098]], "relaxed_in": "r²SCAN", "starting_structure": "a calculated one from the Alexandria database"}, "ground_state": {"method": "r²SCAN", "program": "dft", "energy_above_hull_meV_per_atom": 69, "magnetic_order": "antiferromagnetic"}, "notes_on_the_results": {"notes": ["The remaining notes are on the crystal's structure and ground state.", "Without a U, the gap in r²SCAN of a compound with moments on an open d shell can be several times too narrow."]}, "run_times": {"this_property": ["HSE06 single point (40 atoms, 3×3×3 k-mesh, spin-polarised): 58 s on 16 vCPUs (Intel Xeon).", "HSE06 DFPT permittivity and Born charges with their ground state (40 atoms, 3×3×3 k-mesh, further k-points of its own for the field's response, spin-polarised): 14 min on 32 vCPUs (Intel Xeon).", "Together these used 7.5 vCPU-hours."]}}